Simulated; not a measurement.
{"formula": "KLi4Cu3F12", "space_group": "Im-3", "property": "optical response and colour of a metal", "method": {"name": "r²SCAN", "program": "dft", "known_error": "In our tests on 21 metals, its reflectance near 633 nm missed the measured one by 4 percentage points in the median, but by 19 to 28 in copper, TiN and AuAl₂, and in an earlier test by 38 in VN."}, "notes": ["The spectrum is that of independent particles, without local fields or spin–orbit coupling. The free electrons' damping isn't calculated, but taken as 0.1 eV. The transitions between bands are smeared by 0.1 eV, and their lifetimes, which would smooth peaks and dips, are left out.", "A reflectance is a flat surface's at normal incidence, and the colour is that of its mirror reflection in daylight. They and ε are means over polarisations. The film is free-standing and has that mean ε, and the sunlight is AM1.5G. The sphere is far smaller than the wavelength, and a value for a range is a mean over photon energy.", "These are the figures of the magnetic order that is given, and can change much with that order. The plasma energy and colour can be far off if the moments are false.", "The lowest plasmon is taken as the first energy at which ε₁ rises through zero with an ε₂ under 2, or under 5 if that zero is sharp. The strongest peak of energy loss can lie far higher. Over 8 eV ε₁ often grazes zero, so the plasmon can be many eV wide, and another zero could have counted. Its energy hasn't been tested against measurement.", "The remaining notes are on the crystal's structure and ground state.", "Without a U, r²SCAN can turn an insulating oxide or halide with moments into a metal.", "r²SCAN can give a metal moments that are too large, or that the real one lacks, and can choose the wrong order."], "caution": "The crystal's structure or ground state is in some doubt; see the notes after the results.", "values": {"unscreened_plasma_energy_of_free_electrons_eV": 0.16, "lowest_plasmon_eV": 22.66, "interband_onset_eV": 3.24, "reflectance_percent": {"450 nm": 7, "550 nm": 10, "633 nm": 8, "650 nm": 8}, "permittivity_at_633_nm": {"ε1": 3.2, "ε2": 0.03}, "interband_ε2": {"0.5 eV": 0.0, "0.75 eV": 0.0, "1 eV": 0.23, "1.25 eV": 0.18, "1.5 eV": 0.12, "2 eV": 0.05, "3 eV": 0.12, "5 eV": 2.5}, "colour_CIELAB": {"L*": 36, "a*": -5, "b*": 6, "C*": 8}, "sunlight_absorbed_by_an_opaque_piece_percent": 92, "daylight_through_a_10_nm_film_percent": 94, "absorption_of_a_small_sphere_in_water_um2_per_um3": {"400 to 700 nm": 2.3, "700 to 1350 nm": 0.51}, "mean_interband_ε2_from_800_to_2500_nm": 0.11}, "structure": {"cell": {"a": 7.452}, "sites": [["K", "2a", 0, 0, 0], ["Li", "8c", 0.25, 0.25, 0.25], ["Cu", "6b", 0, 0.5, 0.5], ["F", "24g", 0, 0.173, 0.3223]], "relaxed_in": "r²SCAN", "starting_structure": "a calculated one from the Alexandria database"}, "ground_state": {"method": "r²SCAN", "program": "dft", "energy_above_hull_meV_per_atom": 28, "magnetic_order": "ferromagnetic", "kind_of_order_is_decided_in_this_method": false}, "notes_on_the_results": {"notes": ["With the transitions between bands, the lowest plasmon lies at 22.66 eV, where the mean ε₁ rises through zero and ε₂, with the free electrons' part, is 1.6.", "Up to 8 eV, the mean ε₂ of the transitions between bands has 5 peaks, of which the lowest in energy and the most prominent are 0.25 at 1.3 eV, 0.80 at 2.5 eV, 2.1 at 4.2 eV and 2.4 at 5.0 eV. It first reaches 1 at 3.24 eV. A clear window, in which it stays under 1 just above the plasmon, is looked for only where the plasmon lies under 5 eV.", "Between 0.5 and 5 eV, a small sphere of it in water absorbs with its most prominent peak at 4.24 eV, where its cross-section for each volume is 25 μm² per μm³ and ε is 2.2 + 2.0i. By 5 eV that cross-section has risen further, to 31. The sphere's plasmon needs ε₁ near −3.5 and a small ε₂.", "The remaining notes are on the crystal's structure and ground state.", "The magnetic order is undecided, since the lowest states are too close to rank with confidence.", "The ground state's Fermi level lies less than 0.1 eV above a gap of about 0.5 eV, with 2 electrons between them for every 20 atoms, and less than 0.1 eV below a gap of about 1.7 eV, with 1 hole between them for every 20 atoms. A functional without exact exchange, or a high symmetry, can spread out a carrier that the real crystal traps."]}, "run_times": {"this_property": ["r²SCAN single point with independent-particle optics (20 atoms, 8×8×8 k-mesh, 153 bands, k·p interpolation between the k-points, spin-polarised): 93 s on 16 vCPUs (Intel Xeon)."]}}